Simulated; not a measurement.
{"formula": "SiP2O7", "space_group": "P2_1/c", "property": "large polarons", "method": {"name": "r²SCAN, by Fröhlich's model and Feynman's solution of it, from the band masses, the Born charges and the vibrations at Γ", "program": "dft", "known_error": "In our tests on six simple semiconductors and halides, the electrons' coupling lay within 20% of the value that follows from measurements in five (listed by Devreese, arXiv:cond-mat/0004497) and was half of it in CuCl (whose measured phonon we took from memory), and holes, edges of d or f bands and compounds of Pb, Bi or Po weren't tested."}, "notes": ["Masses are in electron masses, at the polar phonons' energy from each band edge, and α is the Fröhlich coupling. The model leaves out short-range forces, which can trap a carrier whatever its α.", "Here k is in the reciprocal vectors of the cell that is given.", "The remaining notes are on the crystal's structure and ground state.", "The gap in r²SCAN is typically 20 to 30% too narrow, by our tests."], "values": {"electron_frohlich_coupling": 1.82, "electron_polaron_binding_meV": 202, "electron_polaron_mass_m_e": 0.74, "hole_frohlich_coupling": 6.48, "hole_polaron_binding_meV": null, "hole_polaron_mass_m_e": null, "mean_longitudinal_polar_phonon_meV": 108}, "structure": {"cell": {"a": 4.743, "b": 6.336, "c": 14.761, "beta": 90.08}, "sites": [["Si", "4e", 0.2501, 0.0827, 0.1352], ["P", "4e", 0.2544, 0.1912, 0.9274], ["P", "4e", 0.2616, 0.6057, 0.8316], ["O", "4e", 0.048, 0.7415, 0.3685], ["O", "4e", 0.0506, 0.634, 0.5913], ["O", "4e", 0.1631, 0.0071, 0.2472], ["O", "4e", 0.2879, 0.0634, 0.4107], ["O", "4e", 0.339, 0.1678, 0.0253], ["O", "4e", 0.4509, 0.2049, 0.6796], ["O", "4e", 0.4552, 0.0821, 0.863]], "relaxed_in": "r²SCAN", "starting_structure": "a measured one from the Crystallography Open Database"}, "ground_state": {"method": "r²SCAN", "program": "dft", "energy_above_hull_meV_per_atom": 0, "magnetic_order": "none"}, "notes_on_the_results": {"notes": ["ε∞ is 2.58 and ε₀ is 5.99, and 1/ε∞ − 1/ε₀, as a mean over directions, is 0.220. The longitudinal polar modes that screen most lie between 74 and 163 meV.", "Electrons, at Γ: the conductivity mass is 0.53, and α uses ⟨√m⟩² = 0.53. Summed over the polar modes, α is 1.82, and with a mean phonon of 108 meV the length √(ħ/2mω) is 8.2 Å. The polaron is bound by 202 meV, and its mass is 0.74.", "Holes, at the zone-boundary point k = (0, 0.5, 0): the conductivity mass is 4.6, and α uses ⟨√m⟩² = 6.7, over 2 bands. Summed over the polar modes, α is 6.48, and with a mean phonon of 108 meV the length √(ħ/2mω) is 2.3 Å. The polaron is bound by 796 meV, and its mass is 210. With the band's anisotropy, the coupling is taken to add to the polaron's mass as α = 8.56 would in a round band. The bands' mixing, which is left out, would make the polaron heavier. By direction and band, the masses run from about 2.1 to 94 or more, so one mass stands for them only roughly. The polaron's binding and mass count as no value, since so strongly coupled a carrier may well trap itself and hop, which a large polaron's model doesn't describe. Another valley at a point near k = (0.47, 0.26, 0.15), 0.07 eV further from the gap, is left out."]}, "run_times": {"this_property": ["r²SCAN DFPT Γ-point phonons, permittivity and Born charges with their ground state (40 atoms, 24 k-points, further k-points of its own for the field's response): 1.9 min on 16 vCPUs (Intel Xeon).", "r²SCAN single point with band energies, 5 runs (40 atoms, 24 k-points): from 6 s (bands at 9 k-points) to 55 s (bands at 105 k-points) on 16 vCPUs, summing to 1.9 min.", "Together these used 59 vCPU-minutes."]}}